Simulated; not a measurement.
{"formula": "Ba2Pd6BiTe", "space_group": "C2/m", "property": "Bader charges", "method": {"name": "r²SCAN+rVV10, with Bader's analysis of the density", "program": "our DFT code", "known_error": "In our tests on over 100 crystals, our DFT code's and VASP's mean charges of an element differed by 0.01 e in the median, and by about 0.3 e at most, in perchlorates, where our DFT code's match a calculation with all the electrons."}, "notes": ["Sites are numbered by element in the order of the structure's list, and are given only where an element's atoms differ by 0.05 e or more.", "A Bader charge is not an oxidation state: in a salt it's usually smaller, and in an alloy it also counts how the atoms share the space.", "Our own script averages the atoms' charges, and gives any maximum of the density on a bond between two like atoms of a non-metal or metalloid to those atoms.", "Electrons between the atoms, as in an electride, count as an atom's unless the density has a maximum there.", "The values leave out spin–orbit coupling."], "values": {"mean_charges_e": {"Ba": 1.35, "Pd": -0.42, "Bi": 0.01, "Te": -0.17}, "charges_of_unlike_sites_e": {"Pd1": -0.36, "Pd2": -0.45}, "mean_basin_volumes_Å3": {"Ba": 27.1, "Pd": 22.0, "Bi": 27.6, "Te": 26.7}}, "structure": {"cell": {"a": 12.963, "b": 5.659, "c": 8.923, "beta": 132.68}, "sites": [["Ba", "4i", 0.2467, 0, 0.7836], ["Pd", "4i", 0.2507, 0, 0.4056], ["Pd", "8j", 0.0158, 0.2515, 0.2678], ["Bi", "2a", 0, 0, 0], ["Te", "2d", 0, 0.5, 0.5]], "relaxed_in": "r²SCAN+rVV10", "starting_structure": "a calculated one from the Alexandria database"}, "ground_state": {"method": "r²SCAN+rVV10", "program": "our DFT code", "energy_above_hull_meV_per_atom": 138, "magnetic_order": "none"}, "run_times": {"this_property": ["Our DFT code, r²SCAN+rVV10 single point with Bader charges (10 atoms, 360 k-points): 28 s on 16 vCPUs (Intel Xeon)."]}}